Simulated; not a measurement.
{"material": "amorphous Sn₅₇In₃₂Ga₁₁ oxide", "family": "amorphous oxide semiconductors", "design": {"base": "Sn", "second": "Ga", "second_percent": 11, "third": "In", "third_percent": 32, "fourth": null, "fourth_percent": 0}, "nominal_atomic_percent": {"Ga": 3.95, "In": 11.49, "O": 64.09, "Sn": 20.47}, "method": "One cell of this glass, which learned potentials quenched from the melt and DFT then relaxed. One cell's values scatter about the glass's. Springs kept the hot anions from pairing. So fast a quench leaves more disorder than a real glass has, and the composition may really crystallise or unmix. VASP then calculated the cells in r²SCAN+rVV10 at one k-point, without spin. A cell counts as relaxed if no force is over 0.15 eV/Å. A learned potential proposes how the ions follow a strain or a field, and directions in which it slides are pinned. That can leave one cell's modulus a fifth too high. The moduli are Voigt's averages, an upper bound. Neighbours are counted within 1.32 times the cation's usual distance to its three nearest anions, and their means are over the cations. The mean bond length averages each kind of bond's median. The formation energy is from the elements' crystals and molecules, whose runs had their own cutoff and k-meshes, with no correction. The electrons' responses are plain r²SCAN's. The spectrum is of independent electrons on a finer mesh, with the empty bands raised by HSE06's shift. Tauc's line is fitted where α is 30,000 to 200,000 per cm, and no gap is given where it ends well below the cells' lowest transitions. The index is at 633 nm, from ε∞ in a finite field, with that spectrum's dispersion.", "check_against_measurements": {"summary": "Against measurements on dense films and bulk glasses of oxides and oxynitrides, this method's mean error, and its root-mean-square error in a change, were: density 1% low and 5% (45 cases); Young's modulus 18% low and 21% (29 cases); index 1% high and 3% (34 cases); dielectric constant κ 3% low and 37% (76 cases); Tauc gap 13% low and 23% (31 cases, and 1 with no value). Over amorphous materials of all sorts, they were 1% high and 2% for 50 bond lengths, and 1% high and 13% for 53 coordination numbers. No formation energy or thermal conductivity was compared.", "properties": {"density": {"bar": "met", "least_change_taken_as_resolved": "12%"}, "Young's modulus": {"bar": "missed, with an error in a change of 21% (23% among films), against a bar of 11% and 64% for predicting no change", "least_change_taken_as_resolved": "26%"}, "refractive index": {"bar": "missed, with an error in a change of 4.1% among films, against a bar of 3.5% and 19% for predicting no change", "least_change_taken_as_resolved": "7%"}, "dielectric constant κ": {"bar": "missed, with an error in a change of 37% (45% among films), against a bar of 15% and 90% for predicting no change", "least_change_taken_as_resolved": "57%"}, "mean bond length": {"bar": "missed, with an error in a change of 2.7% among films, against a bar of 2% and 22% for predicting no change", "least_change_taken_as_resolved": "4%"}, "mean coordination number": {"bar": "missed, with an error in a change of 13% (15% among films), against a bar of 10% and 69% for predicting no change", "least_change_taken_as_resolved": "17%"}}}, "atoms_in_the_cell": {"Ga": 4, "In": 12, "O": 66, "Sn": 21}, "density_g_per_cm3": 6.63, "youngs_modulus_gpa": 121.103, "mean_coordination": 5.649, "mean_bond_length_angstrom": 2.085, "formation_energy_ev_per_atom": -1.784, "bulk_modulus_gpa": 123.692, "shear_modulus_gpa": 45.295, "failures": [], "structure_from_the_learned_potential": {"cubic_cell_side_angstrom": 10.935, "positions_angstrom": {"Ga": [[0.149, 9.049, 6.527], [2.704, 4.926, 2.197], [0.48, 0.968, 2.18], [5.817, 1.252, 3.278]], "In": [[1.971, 5.251, 5.395], [1.146, 10.558, 9.317], [2.963, 2.021, 4.026], [7.79, 4.709, 10.445], [8.293, 9.846, 8.887], [8.602, 10.306, 2.874], [6.422, 6.72, 7.982], [2.972, 7.823, 0.821], [4.48, 7.397, 3.953], [0.589, 1.557, 6.136], [4.602, 10.125, 9.217], [8.615, 7.633, 5.396]], "O": [[2.519, 9.247, 2.483], [4.678, 3.355, 6.664], [9.023, 1.079, 4.184], [9.738, 5.887, 6.295], [7.701, 4.082, 2.106], [3.45, 6.65, 5.823], [2.623, 4.088, 3.815], [9.416, 8.349, 7.385], [9.716, 3.967, 10.744], [4.879, 6.811, 0.188], [0.283, 5.008, 8.732], [7.605, 9.24, 4.296], [5.028, 10.445, 7.15], [1.79, 9.198, 5.347], [8.436, 5.431, 8.525], [6.546, 3.113, 10.395], [0.925, 7.514, 7.442], [2.717, 9.521, 8.007], [7.396, 2.763, 7.484], [9.695, 2.569, 6.473], [0.951, 1.308, 4.003], [2.249, 6.129, 10.75], [8.56, 1.081, 10.011], [4.23, 0.306, 3.375], [10.272, 6.886, 10.328], [4.454, 9.324, 0.451], [4.845, 1.365, 0.956], [10.249, 8.885, 4.848], [10.147, 9.636, 9.675], [3.001, 0.387, 10.273], [0.477, 0.649, 0.197], [2.943, 5.455, 8.301], [10.724, 10.119, 2.362], [7.214, 0.937, 2.065], [7.883, 10.663, 6.998], [6.597, 10.113, 10.345], [3.655, 3.222, 9.266], [0.584, 1.948, 8.621], [0.018, 7.531, 2.093], [7.374, 7.938, 9.416], [9.955, 2.026, 1.697], [0.813, 4.925, 1.797], [7.596, 6.361, 0.684], [5.601, 5.59, 3.899], [1.429, 8.933, 10.835], [8.674, 6.489, 3.601], [6.079, 7.742, 2.392], [3.772, 4.133, 0.885], [3.121, 6.655, 2.585], [10.219, 4.059, 3.988], [5.549, 1.143, 9.167], [0.298, 10.71, 7.241], [2.752, 1.179, 5.993], [4.604, 9.146, 4.977], [8.468, 9.024, 1.148], [0.879, 6.68, 4.376], [4.618, 7.78, 8.562], [7.66, 3.294, 4.885], [6.793, 7.934, 6.375], [1.5, 3.578, 6.451], [5.737, 5.009, 9.038], [1.421, 3.377, 10.54], [6.848, 5.299, 6.352], [2.347, 1.501, 1.833], [5.005, 2.837, 3.739], [6.396, 0.779, 5.02]], "Sn": [[10.115, 6.66, 8.243], [2.917, 7.399, 7.644], [10.524, 5.805, 3.164], [3.306, 10.25, 6.116], [0.431, 5.216, 10.779], [3.168, 2.315, 0.105], [3.558, 10.739, 1.55], [10.418, 8.712, 0.486], [7.054, 5.948, 2.554], [4.035, 5.356, 10.084], [6.378, 9.797, 5.785], [8.885, 2.859, 3.163], [8.589, 4.308, 6.722], [0.881, 8.731, 3.573], [10.271, 2.062, 10.424], [5.606, 2.976, 8.41], [5.749, 4.04, 5.175], [6.711, 1.174, 10.914], [8.066, 1.448, 5.993], [1.741, 3.642, 8.408], [6.56, 8.177, 0.373]]}}, "structure_relaxed_by_dft": {"cubic_cell_side_angstrom": 10.925, "positions_angstrom": {"Ga": [[0.14, 9.041, 6.515], [2.701, 4.918, 2.196], [0.49, 0.961, 2.185], [5.814, 1.256, 3.266]], "In": [[1.95, 5.25, 5.401], [1.142, 10.555, 9.3], [2.969, 2.028, 4.034], [7.783, 4.708, 10.431], [8.281, 9.834, 8.874], [8.607, 10.288, 2.882], [6.417, 6.713, 7.974], [2.969, 7.821, 0.816], [4.468, 7.402, 3.94], [0.583, 1.559, 6.121], [4.599, 10.114, 9.215], [8.593, 7.624, 5.392]], "O": [[2.509, 9.244, 2.479], [4.669, 3.357, 6.654], [9.027, 1.07, 4.188], [9.742, 5.876, 6.279], [7.698, 4.087, 2.096], [3.443, 6.646, 5.812], [2.619, 4.09, 3.826], [9.397, 8.335, 7.376], [9.709, 3.97, 10.734], [4.889, 6.799, 0.201], [0.291, 4.996, 8.721], [7.588, 9.23, 4.29], [5.021, 10.429, 7.152], [1.782, 9.19, 5.334], [8.433, 5.416, 8.507], [6.533, 3.114, 10.396], [0.924, 7.5, 7.433], [2.706, 9.508, 7.999], [7.383, 2.764, 7.475], [9.687, 2.567, 6.478], [0.96, 1.297, 4.007], [2.25, 6.121, 10.745], [8.563, 1.091, 10.008], [4.229, 0.297, 3.375], [10.262, 6.881, 10.314], [4.454, 9.318, 0.453], [4.852, 1.362, 0.964], [10.226, 8.873, 4.828], [10.138, 9.623, 9.653], [3.002, 0.391, 10.268], [0.485, 0.634, 0.199], [2.949, 5.444, 8.299], [10.72, 10.099, 2.36], [7.234, 0.958, 2.069], [7.877, 10.652, 6.989], [6.602, 10.108, 10.349], [3.655, 3.202, 9.252], [0.59, 1.938, 8.62], [0.012, 7.509, 2.077], [7.364, 7.929, 9.406], [9.959, 2.032, 1.697], [0.805, 4.907, 1.797], [7.6, 6.362, 0.682], [5.576, 5.587, 3.879], [1.433, 8.92, 10.808], [8.652, 6.475, 3.6], [6.075, 7.757, 2.392], [3.78, 4.127, 0.882], [3.108, 6.656, 2.58], [10.195, 4.047, 3.991], [5.553, 1.135, 9.154], [0.289, 10.706, 7.231], [2.752, 1.185, 6.003], [4.59, 9.144, 4.967], [8.464, 9.023, 1.146], [0.864, 6.669, 4.364], [4.609, 7.765, 8.573], [7.639, 3.284, 4.871], [6.769, 7.932, 6.374], [1.488, 3.57, 6.446], [5.734, 5.003, 9.023], [1.422, 3.368, 10.539], [6.849, 5.306, 6.33], [2.353, 1.514, 1.838], [4.996, 2.842, 3.73], [6.386, 0.784, 5.018]], "Sn": [[10.11, 6.649, 8.232], [2.917, 7.387, 7.636], [10.499, 5.788, 3.155], [3.297, 10.243, 6.112], [0.432, 5.214, 10.768], [3.173, 2.312, 0.108], [3.553, 10.729, 1.551], [10.409, 8.711, 0.48], [7.037, 5.948, 2.545], [4.04, 5.355, 10.079], [6.363, 9.791, 5.778], [8.862, 2.844, 3.154], [8.582, 4.305, 6.7], [0.878, 8.7, 3.565], [10.275, 2.065, 10.431], [5.598, 2.97, 8.401], [5.734, 4.049, 5.163], [6.714, 1.178, 10.905], [8.057, 1.448, 5.988], [1.749, 3.632, 8.401], [6.567, 8.175, 0.378]]}}, "run_times": ["melt and quench on the learned potential PET-MAD-S 1.6 (with VASP's single points, to correct its pressure), 6 runs (103 atoms): 3,024 to 12,604 s each on 16 vCPUs (AMD EPYC, Intel Xeon).", "r²SCAN+rVV10 relaxation in VASP, 6 runs (103 atoms): 901 to 4,110 s each on 16 vCPUs (AMD EPYC).", "r²SCAN response to a field in VASP, 4 runs (103 atoms): 1,809 to 4,477 s each on 16 vCPUs (AMD EPYC, Intel Xeon).", "r²SCAN+rVV10 force constants in VASP, 4 runs (103 atoms): 1,764 to 2,348 s each on 16 vCPUs (AMD EPYC).", "r²SCAN+rVV10 elastic constants in VASP, 6 runs (103 atoms): 2,410 to 3,332 s each on 16 vCPUs (AMD EPYC, Intel Xeon).", "HSE06 levels in VASP, 4 runs (103 atoms): 302 to 583 s each on 16 vCPUs (AMD EPYC).", "r²SCAN optical spectrum in VASP, 4 runs (103 atoms): 1,451 to 2,640 s each on 16 vCPUs (AMD EPYC)."]}